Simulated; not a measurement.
{"what": "One H atom of 25 eV hits bare TiN(100), along the normal, as an ion from a plasma would", "aimed_at": "a point 0.1 Å from the highest Ti atom", "series": "Other records change one of the energy, the projectile, the angle, the aim and the surface.", "method": "Born–Oppenheimer dynamics on r²SCAN forces from plane-wave PAW DFT in VASP, at a cutoff of 400 eV, with the PAW files Ti_sv_GW, N_GW_new and H_GW, the Γ point, Gaussian smearing of 0.2 eV and no dipole correction. Our script moved the atoms by velocity Verlet, with a varying time step. The slab was relaxed in r²SCAN, to forces of 0.03 eV/Å, and starts at rest, with no thermal or zero-point motion. The H arrives as a neutral atom with 25 eV far from the surface, and stands for an ion that has been neutralised on its way in. It starts 1.0 Å beyond a bond's length, without spin, which the metal would soon quench, and at the speed that gives the total energy of the spin-polarised atom far away. The atoms at the slab's back are on weak springs, with friction and a mass of at least 16 daltons, so that they take up the shock as a deep solid would. Atoms over 5.3 Å to the side of the first contact have a weaker friction, which takes up what would have spread sideways, unless the projectile has touched them or they're off their sites. Spin-polarised states are tried as atoms come loose, but only for H and for those with two or more unpaired electrons when free, and not always for fast ones, which can be taken out from 1 Å beyond a bond's length. If a trial's state is lower, and the atom or group that gains the moment is loose, that gets the difference back as motion, having been pulled back by too high a state. Otherwise the difference is lost. Whatever comes clear of the slab is taken out of the cell, and its energy is corrected for the rest of its way by calculating it and the slab apart. The run ends 60 fs after the last atom had 1 eV or was on its way out, or at a limit of time or steps. It goes on for up to 510 fs after the hardest collision while a halogen, or a projectile heavier than He, is driven in and most of the energy is potential, since it may then rebound. If a bond has changed, an atom other than H is over 2 Å from its place, or the slab has gained or lost an atom, it's then relaxed with its back held, which is a sudden quench.", "surface": "The slab was cut from the bulk crystal, with 4 atomic layers. The lowest 2 are held at the bulk's places. For this impact it was repeated sideways, to 2.5 times the area and thickened by 2.1 Å of its crystal. The cell is Ti₁₀₀N₁₀₀, over 178 Å², and 8.5 Å thick. Here only 40 atoms count as its back, and the rest are free.", "known_errors": "This is one trajectory, and no yield or mean. The first collision changes smoothly with the aim and the energy, but what leaves and what damage stays can change wholly with a shift of a few tenths of an Å, as a real surface's vibrations would bring. The surface is undamaged, where one under a plasma is soon disordered. The electrons stay in their ground state, so an ion's neutralisation energy and any heating of the electrons are left out. Along the part of its path that lies no more than 1 Å outside the slab, Lindhard and Scharff's formula puts the projectile's loss to them at 0.3 eV (1% of its energy), which is only a rough guide for so slow an atom. For H on a metal the loss to the electrons may well be larger than the loss to the atoms that is calculated here: in simulations with electronic friction, H of 2.76 eV on W(110) gave the atoms only 3 to 16% of its mean loss (Martin-Barrios et al., Phys. Chem. Chem. Phys. 24, 20813 (2022)). The usual cells' sizes and frictions were tested with the learned potential NEP89 and a ZBL repulsion, on 780 impacts of Ar at 25 to 75 eV on 13 surfaces, against cells of about 800 to 1,500 atoms, which for the amorphous ones were wider but no deeper. The projectile's fate was the same in 97%, and the energy that it kept differed by a mean 0.4% of the impact's. Where either cell lost an atom off its top, both lost as many in about 70%. The counts of broken bonds differed by 28% of their mean. This sort of impact hasn't been checked against measurements.", "depths": "Depths count down from the host's top, which is the highest atom of its own elements in the slab at rest, outside any loose molecule, and are negative above that. Bonds are judged by distance.", "first_atoms_near_the_line_of_flight_in_r²SCAN": [{"atom": "Ti", "depth_Å": 0.18, "off_the_line_by_Å": 0.1, "bonded_to": "5 N", "its_shortest_bond_Å": 1.99, "Bader_charge_e": 1.83}, {"atom": "N", "depth_Å": 2.16, "off_the_line_by_Å": 0.1, "bonded_to": "6 Ti", "its_shortest_bond_Å": 1.99, "Bader_charge_e": -1.83}, {"atom": "Ti", "depth_Å": 4.26, "off_the_line_by_Å": 0.1, "bonded_to": "6 N", "its_shortest_bond_Å": 2.1, "Bader_charge_e": 1.81}, {"atom": "N", "depth_Å": 6.42, "off_the_line_by_Å": 0.1, "bonded_to": "6 Ti", "its_shortest_bond_Å": 2.03, "Bader_charge_e": -1.8}], "outcome_in_r²SCAN": "The H is reflected, and keeps 23.46 eV (93.8% of its energy). Nothing else leaves within 73 fs. No bond is left broken or new.", "the_trajectory_in_r²SCAN": {"fs": 73, "steps": 85, "the_projectile's_greatest_depth_Å": -0.53, "its_closest_approaches_Å": {"N": 2.03, "Ti": 0.72}, "what_came_clear": [{"what": "H", "through": "the top", "clear_after_fs": 7, "kinetic_energy_far_away_eV": 23.46, "degrees_from_the_normal": 21, "turned_by_degrees": 159, "cost_of_the_rest_of_its_way_when_taken_out_eV": 0.47}], "greatest_kinetic_energy_of_one_of_the_slab's_atoms_eV": {"Ti": {"in_the_trajectory": 1.6, "from_a_head-on_collision_of_two_free_atoms": 2.02}, "N": {"in_the_trajectory": 0.16, "from_a_head-on_collision_of_two_free_atoms": 6.26}}, "where_the_energy_is_at_the_end_eV": {"the_motion_of_all_that_left": 23.46, "the_motion_of_all_that_stayed": 0.66, "potential_energy": 0.85, "taken_up_by_friction": 0.02, "lost_by_the_total's_error": 0.0}, "some_steps": {"columns": ["fs", "the projectile's depth, Å", "its kinetic energy, eV", "its nearest atom, Å", "the slab's kinetic energy, eV", "the potential energy, eV"], "rows": [[0.1, -2.66, 25.67, "Ti 2.84", 0.0, -0.68], [1.0, -2.03, 26.4, "Ti 2.21", 0.0, -1.41], [1.9, -1.4, 26.46, "Ti 1.58", 0.01, -1.5], [2.8, -0.78, 17.33, "Ti 0.96", 0.01, 7.56], [3.5, -0.53, 0.5, "Ti 0.72", 0.4, 24.36], [4.5, -0.92, 21.37, "Ti 1.17", 1.57, 2.05], [5.5, -1.51, 24.82, "Ti 1.82", 1.63, -1.42], [6.4, -2.1, 24.3, "Ti 2.47", 1.54, -0.82], [48.1, null, null, null, 0.97, 0.57]]}}, "the_hardest_collision": {"about": "The step with the greatest force on the projectile, before anything had left. Its potential energy counts from the slab at rest and the projectile far away, and is a single point in each method on r²SCAN's structures. ", "fs": 3.5, "depth_Å": -0.53, "nearest_atom": "Ti", "distance_Å": 0.72, "r²SCAN_force_eV_per_Å": 124.5, "the_projectile's_kinetic_energy_eV": 0.5, "potential_energy_eV": {"r²SCAN": 24.36, "r²SCAN+rVV10": 24.34, "PBEsol": 24.25, "RPBE": 24.57}, "the_methods'_spread": "0.32 eV, which is 1% of the impact's energy"}, "starting_structure": {"about": "36 atoms at and beneath the first contact, relaxed in r²SCAN. All places are in Cartesian Å, with x and y from the aim, and z from the host's top. The line of flight crosses x = y = 0 at z = -0.18.", "cell": [[12.673, 4.224, 0.0], [-4.224, 12.673, 0.0], [0.0, 0.0, 22.5]], "atoms": ["N 2.02 -0.03 0.00", "N -0.09 2.08 0.00", "N -0.09 -2.15 0.00", "N -2.21 -0.03 0.00", "N 4.13 2.08 0.00", "N 2.02 4.19 0.00", "N 4.13 -2.15 0.00", "N 2.02 -4.26 0.00", "N -2.21 4.19 0.00", "Ti -0.09 -0.03 -0.18", "Ti 2.02 2.08 -0.18", "Ti 2.02 -2.15 -0.18", "Ti -2.21 2.08 -0.18", "Ti -2.21 -2.15 -0.18", "Ti 4.13 -0.03 -0.18", "Ti -0.09 4.19 -0.18", "Ti -0.09 -4.26 -0.18", "Ti -4.32 -0.03 -0.18", "N -0.09 -0.03 -2.16", "N 2.02 2.08 -2.16", "N 2.02 -2.15 -2.16", "N -2.21 2.08 -2.16", "N -2.21 -2.15 -2.16", "N 4.13 -0.03 -2.16", "N -0.09 4.19 -2.16", "N -0.09 -4.26 -2.16", "N -4.32 -0.03 -2.16", "Ti 2.02 -0.03 -2.18", "Ti -0.09 2.08 -2.18", "Ti -0.09 -2.15 -2.18", "Ti -2.21 -0.03 -2.18", "Ti -0.09 -0.03 -4.26", "N 2.02 -0.03 -4.28", "N -0.09 2.08 -4.28", "N -0.09 -2.15 -4.28", "N -2.21 -0.03 -4.28"]}, "run_times": ["r²SCAN relaxation in VASP, 2 runs (200 atoms): 3,911 to 8,617 s each on 32 vCPUs (AMD EPYC).", "single points of a free atom or molecule in VASP, in several spin states (r²SCAN) (1 atoms): 30 s on 16 vCPUs (AMD EPYC).", "a leg of a r²SCAN trajectory in VASP, 3 runs (201 atoms): 11,614 to 13,210 s each on 32 vCPUs (AMD EPYC, Intel Xeon).", "single points in VASP (r²SCAN, r²SCAN+rVV10, PBEsol, RPBE), 2 runs (200 to 201 atoms): 2,329 to 3,227 s each on 32 vCPUs (AMD EPYC).", "single points of a free atom or molecule in VASP, in several spin states (r²SCAN, r²SCAN+rVV10, PBEsol, RPBE) (1 atoms): 65 s on 16 vCPUs (AMD EPYC).", "r²SCAN single point in VASP, with Bader's charges by critic2 (200 atoms): 1,158 s on 32 vCPUs (AMD EPYC)."]}